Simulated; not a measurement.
{"formula": "SnN2F2", "space_group": "Cm", "property": "band gap", "method": {"name": "HSE06, without phonons or spin–orbit coupling, but for the values that name the coupling", "program": "dft"}, "notes": ["HSE06's band edges were sought on its k-mesh, at points where the ground state's bands lie at or near their edges, and where its own levels pointed to a narrower gap. So a place that symmetry doesn't fix is usually taken from those bands, and is only rough.", "The change that spin–orbit coupling makes to the gap is from HSE06 made self-consistent with it.", "Coordinates of k are in the reciprocal axes of the conventional cell."], "values": {"band_gap_eV": 4.09, "gap_type": "indirect", "valence_top_at": "near k = (0, 0.67, 0)", "conduction_bottom_at": "zone-boundary point k = (0, 0, 0.5)", "least_direct_gap_eV": 4.78, "least_direct_gap_at": "zone-boundary point k = (1, 0, −0.5)", "band_gap_with_spin_orbit_eV": 4.06, "least_direct_gap_with_spin_orbit_eV": 4.76}, "structure": {"cell": {"a": 7.47, "b": 3.851, "c": 7.587, "beta": 118.95}, "sites": [["Sn", "2a", 0, 0, 0], ["N", "2a", 0.0167, 0, 0.5605], ["N", "2a", 0.0981, 0, 0.4734], ["F", "2a", 0.3113, 0, 0.1459], ["F", "2a", 0.5353, 0, 0.8732]], "relaxed_in": "r²SCAN+rVV10", "starting_structure": "a calculated one from the Alexandria database"}, "ground_state": {"method": "r²SCAN+rVV10", "program": "dft", "energy_above_hull_meV_per_atom": 145, "band_gap_eV": 3.2, "band_gap_with_spin_orbit_eV": 3.17, "magnetic_order": "none"}, "notes_on_the_results": {"notes": ["The remaining notes are on the crystal's structure and ground state.", "The crystal's relaxation began in space group P1 with 5 atoms in the primitive cell, and ended within 0.03 Å of the higher symmetry of space group Cm."], "on_the_method": {"known_error": "In our tests on ten ionic halides to which it gave 4 to 6 eV, HSE06 was 1.1 to 2.6 eV narrower than the measured band gap."}}, "run_times": {"this_property": ["HSE06 single point with band energies, 2 runs (5 atoms): 9 s (48 k-points, bands at 2 k-points) and 11 s (75 k-points, bands at 10 k-points) on 16 vCPUs (AMD EPYC).", "HSE06+SOC single point with band energies (5 atoms, 48 k-points, bands at 2 k-points): 30 s on 16 vCPUs (AMD EPYC).", "Together these used 13 vCPU-minutes."]}}